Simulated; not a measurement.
{"series": "A metal's adatom takes a ligand from the terrace and desorbs (the metal and its face: Al on RuAl(110); the atoms of that element that it already has: 2; its other ligands, which are O atoms: 0; the atoms of that element on the cell's terrace: 1)", "what_changes": "the element that it takes", "about": "These values are gathered from the members' own records, and the series may have further members that aren't given here. A pair of members is compared in the methods that have both. The methods disagree on it if two put it in opposite orders, each by more than any stated margin, and it's otherwise too close to tell if one is within that margin. Signs are counted likewise. A percentage is null where the mean size is within the margin. Agreement between methods doesn't show that they're right.", "quantities": [{"quantity": "the barrier to the ligand's uptake, from the lowest earlier minimum, in eV", "methods_and_checks": ["Plane-wave PAW DFT on slabs in the DFT code, with no zero-point terms. A learned potential proposed the structures, r²SCAN+rVV10 converged them, and any other method is a single point on those. This sort of step hasn't been checked against measurements. In a related check of 14 measured bonds of H, O, Cl and I atoms to metals, r²SCAN+rVV10 overbound by a mean 12% (28% in the four with a halogen), where RPBE erred by 5%. RPBE has no dispersion term, so can put a state that dispersion binds, as it does a large adsorbed molecule, far too high. The methods' agreement is therefore also counted without it. Each member's path starts from just one arrangement. So a difference of several tenths of an eV, or as much as a barrier itself, may only reflect the side from which the ligand comes, or a missed path."], "members": [{"member": "F", "note": "Its own record lists a doubt. Its saddle is very loose, or another motion's. The barrier's saddle is that of the approach across the terrace, with the new bond's atoms still 4.4 Å apart. The new bond forms over another saddle than the barrier's, which r²SCAN+rVV10 puts at +0.15 eV from the surface before the step.", "r²SCAN+rVV10": 0.22, "rev-vdW-DF2": 0.09, "RPBE": 0.04}, {"member": "Cl", "note": "Its own record lists a doubt.", "r²SCAN+rVV10": 0.21, "rev-vdW-DF2": 0.25, "RPBE": 0.26}, {"member": "Br", "note": "No path was found."}], "agreement": {"margin": 0.03, "all methods but RPBE": {"on_each_member's_sign": {"agree": 2, "disagree": 0}, "on_each_pair's_order": {"agree": 0, "disagree": 0, "too_close_to_tell": 1}}, "all methods": {"on_each_member's_sign": {"agree": 2, "disagree": 0}, "on_each_pair's_order": {"agree": 0, "disagree": 0, "too_close_to_tell": 1}}, "rev-vdW-DF2 against r²SCAN+rVV10": {"on_each_member's_sign": {"agree": 2, "disagree": 0}, "on_each_pair's_order": {"agree": 0, "disagree": 0, "too_close_to_tell": 1}, "mean_difference": -0.045, "mean_absolute_difference_as_percent_of_the_mean_size": 39.5, "mean_absolute_difference_in_changes_between_members_as_percent_of_their_mean_size": null}, "RPBE against r²SCAN+rVV10": {"on_each_member's_sign": {"agree": 2, "disagree": 0}, "on_each_pair's_order": {"agree": 0, "disagree": 0, "too_close_to_tell": 1}, "mean_difference": -0.065, "mean_absolute_difference_as_percent_of_the_mean_size": 53.5, "mean_absolute_difference_in_changes_between_members_as_percent_of_their_mean_size": null}}}, {"quantity": "the reaction energy of the ligand's uptake, to the lowest adsorbed product found, in eV", "methods_and_checks": ["Plane-wave PAW DFT on slabs in the DFT code, with no zero-point terms. A learned potential proposed the structures, r²SCAN+rVV10 converged them, and any other method is a single point on those. This sort of step hasn't been checked against measurements. In a related check of 14 measured bonds of H, O, Cl and I atoms to metals, r²SCAN+rVV10 overbound by a mean 12% (28% in the four with a halogen), where RPBE erred by 5%. RPBE has no dispersion term, so can put a state that dispersion binds, as it does a large adsorbed molecule, far too high. The methods' agreement is therefore also counted without it."], "members": [{"member": "F", "note": "Its own record lists a doubt.", "r²SCAN+rVV10": -0.43, "rev-vdW-DF2": -0.45, "RPBE": -0.57}, {"member": "Cl", "note": "Its own record lists a doubt.", "r²SCAN+rVV10": 0.11, "rev-vdW-DF2": 0.14, "RPBE": 0.08}, {"member": "Br", "note": "Its own record lists a doubt.", "r²SCAN+rVV10": 0.05, "rev-vdW-DF2": 0.11, "RPBE": 0.19}], "agreement": {"margin": 0.03, "all methods but RPBE": {"on_each_member's_sign": {"agree": 3, "disagree": 0}, "on_each_pair's_order": {"agree": 2, "disagree": 0, "too_close_to_tell": 1}}, "all methods": {"on_each_member's_sign": {"agree": 3, "disagree": 0}, "on_each_pair's_order": {"agree": 2, "disagree": 1}}, "rev-vdW-DF2 against r²SCAN+rVV10": {"on_each_member's_sign": {"agree": 3, "disagree": 0}, "on_each_pair's_order": {"agree": 2, "disagree": 0, "too_close_to_tell": 1}, "mean_difference": 0.0233, "mean_absolute_difference_as_percent_of_the_mean_size": 18.6, "mean_absolute_difference_in_changes_between_members_as_percent_of_their_mean_size": 14.8}, "RPBE against r²SCAN+rVV10": {"on_each_member's_sign": {"agree": 3, "disagree": 0}, "on_each_pair's_order": {"agree": 2, "disagree": 1}, "mean_difference": -0.01, "mean_absolute_difference_as_percent_of_the_mean_size": 52.5, "mean_absolute_difference_in_changes_between_members_as_percent_of_their_mean_size": 51.9}}}, {"quantity": "the desorption energy of the lowest adsorbed product found, in eV", "methods_and_checks": ["Plane-wave PAW DFT on slabs in the DFT code, with no zero-point terms. A learned potential proposed the structures, r²SCAN+rVV10 converged them, and any other method is a single point on those. This sort of step hasn't been checked against measurements. In a related check of 14 measured bonds of H, O, Cl and I atoms to metals, r²SCAN+rVV10 overbound by a mean 12% (28% in the four with a halogen), where RPBE erred by 5%. RPBE has no dispersion term, so can put a state that dispersion binds, as it does a large adsorbed molecule, far too high. The methods' agreement is therefore also counted without it."], "members": [{"member": "F", "note": "Its own record lists a doubt.", "r²SCAN+rVV10": 1.91, "rev-vdW-DF2": 1.62, "RPBE": 0.9}, {"member": "Cl", "note": "Its own record lists a doubt.", "r²SCAN+rVV10": 2.55, "rev-vdW-DF2": 2.26, "RPBE": 1.15}, {"member": "Br", "note": "Its own record lists a doubt.", "r²SCAN+rVV10": 3.17, "rev-vdW-DF2": 2.82, "RPBE": 1.49}], "agreement": {"margin": 0.03, "all methods but RPBE": {"on_each_member's_sign": {"agree": 3, "disagree": 0}, "on_each_pair's_order": {"agree": 3, "disagree": 0}}, "all methods": {"on_each_member's_sign": {"agree": 3, "disagree": 0}, "on_each_pair's_order": {"agree": 3, "disagree": 0}}, "rev-vdW-DF2 against r²SCAN+rVV10": {"on_each_member's_sign": {"agree": 3, "disagree": 0}, "on_each_pair's_order": {"agree": 3, "disagree": 0}, "mean_difference": -0.31, "mean_absolute_difference_as_percent_of_the_mean_size": 12.2, "mean_absolute_difference_in_changes_between_members_as_percent_of_their_mean_size": 4.8}, "RPBE against r²SCAN+rVV10": {"on_each_member's_sign": {"agree": 3, "disagree": 0}, "on_each_pair's_order": {"agree": 3, "disagree": 0}, "mean_difference": -1.36, "mean_absolute_difference_as_percent_of_the_mean_size": 53.6, "mean_absolute_difference_in_changes_between_members_as_percent_of_their_mean_size": 53.2}}}, {"quantity": "the reaction energy, to the product in the gas, in eV", "methods_and_checks": ["Plane-wave PAW DFT on slabs in the DFT code, with no zero-point terms. A learned potential proposed the structures, r²SCAN+rVV10 converged them, and any other method is a single point on those. This sort of step hasn't been checked against measurements. In a related check of 14 measured bonds of H, O, Cl and I atoms to metals, r²SCAN+rVV10 overbound by a mean 12% (28% in the four with a halogen), where RPBE erred by 5%. RPBE has no dispersion term, so can put a state that dispersion binds, as it does a large adsorbed molecule, far too high. The methods' agreement is therefore also counted without it."], "members": [{"member": "F", "note": "Its own record lists a doubt.", "r²SCAN+rVV10": 1.48, "rev-vdW-DF2": 1.17, "RPBE": 0.33}, {"member": "Cl", "note": "Its own record lists a doubt.", "r²SCAN+rVV10": 2.67, "rev-vdW-DF2": 2.4, "RPBE": 1.23}, {"member": "Br", "note": "Its own record lists a doubt.", "r²SCAN+rVV10": 3.21, "rev-vdW-DF2": 2.93, "RPBE": 1.68}], "agreement": {"margin": 0.03, "all methods but RPBE": {"on_each_member's_sign": {"agree": 3, "disagree": 0}, "on_each_pair's_order": {"agree": 3, "disagree": 0}}, "all methods": {"on_each_member's_sign": {"agree": 3, "disagree": 0}, "on_each_pair's_order": {"agree": 3, "disagree": 0}}, "rev-vdW-DF2 against r²SCAN+rVV10": {"on_each_member's_sign": {"agree": 3, "disagree": 0}, "on_each_pair's_order": {"agree": 3, "disagree": 0}, "mean_difference": -0.287, "mean_absolute_difference_as_percent_of_the_mean_size": 11.7, "mean_absolute_difference_in_changes_between_members_as_percent_of_their_mean_size": 2.3}, "RPBE against r²SCAN+rVV10": {"on_each_member's_sign": {"agree": 3, "disagree": 0}, "on_each_pair's_order": {"agree": 3, "disagree": 0}, "mean_difference": -1.37, "mean_absolute_difference_as_percent_of_the_mean_size": 56.0, "mean_absolute_difference_in_changes_between_members_as_percent_of_their_mean_size": 22.0}}}]}